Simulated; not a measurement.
{"material": "amorphous SiO₂/largely crystalline HfO₂ with an oxide layer of Nd, at 3.6×10¹⁴ cations/cm²", "family": "thinner and thicker dipole layers between amorphous silica and largely crystalline hafnia", "design": {"dopant": "Nd", "codopant": null, "share": 50, "cations": 4}, "added_cations_1e14_per_cm2": {"Nd": 3.63}, "method": "Learned potentials made this structure. NEP89 quenched the two films, and PET-MAD relaxed them, and then, with every mass set to 25 u, melted the middle of the stack at 5000 K, held it at 3200 K for 4.5 ps, cooled it to 1400 K in 9 ps and then to 100 K, and relaxed it. r²SCAN in our DFT code at 500 eV (PAW, Γ point, dipole correction) then relaxed it for up to 12 steps, towards 0.12 eV/Å. Atoms tagged 0 stayed where the potentials put them, and those tagged 2 moved as one body. The undoped stacks' and crystalline oxides' values were calculated beforehand in our DFT code, with the same PAW files. A threshold shift is the vacuum step of a blank, which is the same stack with a layer of HfO₂, less this stack's. The learned potential is poor for open 4f shells, so it melted La in place of Nd, and only the DFT relaxation tells the two apart. There Nd is trivalent, with its 4f electrons held in the core, so their levels are left out of the gap. The blank's layer has as many cations as this one. What HSE06 adds to the blank is taken from a blank with eight. No cell was tested for whether bonds still join the silica to the hafnia.", "check_against_measurements": "At this dose the method failed its check. With La, Al and Y, mean shifts from the blank were 0.165 V off, where predicting no shift gives 0.166, though the three came out in the measured order. From the stack with no layer, which wasn't the check's zero, they were 0.05 V off. The measured values were interpolated or scaled from other doses, and the other elements and quantities are unchecked at this one. No measured shift was compared for Nd.", "limits": "There is no silicon channel, gate metal or fixed charge, and the layer was put at the interface by hand. The potentials have no explicit long-range electrostatics. PET-MAD's energies favour large dipoles more than r²SCAN's do, so it probably exaggerates differences between layers. The slab's free faces can set its gap. The melt's height is fixed by an assumed volume for each oxide, which the added thickness mostly repeats.", "note": "This is one small glass. Its step scatters from glass to glass by 0.6 to 1.2 V, depending on the layer, so only the mean of many is a prediction. A state's shares are as our DFT code divides it among the atoms, and another division would give other shares.", "caution": "Some of these results are doubtful; see the notes after them.", "zero_of_the_shifts": "The blank only adds HfO₂ to HfO₂, which should shift nothing, yet its vacuum step lies 0.21 ± 0.05 V from that of the stack with no layer, for an unknown cause. So the zero of these shifts is unsure by about that much, and those from the blank were mostly more negative than the measured ones.", "threshold_shift_of_all_cells_V": {"mean": -0.3, "standard_error": 0.073, "cells": 127, "mean_from_the_stack_with_no_layer": -0.086}, "r2SCAN": {"vacuum_step_hafnia_less_silica_eV": -1.241, "slab_gap_eV": 4.12, "highest_filled_state_shares": {"Si": 0.0, "O": 0.93, "Hf": 0.05, "Nd": 0.02}, "lowest_empty_state_shares": {"Si": 0.0, "O": 0.39, "Hf": 0.61, "Nd": 0.0}, "threshold_shift_V": -0.345, "largest_force_left_eV_per_angstrom": 0.104, "dopants": {"Nd": {"effective_coordination_number": 4.65, "oxygen_bond_angstrom": 2.348, "share_of_its_oxygens_on_Si": 0.47, "share_of_its_oxygens_on_Hf": 0.58}}, "Si_O_Si_bridges": 45, "oxygens_on_one_Si": 6, "O_O_bonds": 0}, "structure_from_the_learned_potentials": {"cell_angstrom": [10.5, 10.5, 28.0], "elements": "Si Si Si Si O Si O O O O O O O O Si O Si O O O O Si Si O Si O Si Si O Si O Si O O Si O O Si Si O Si O O O Si O Si O O O O O O O O Si O O O Si O O O O O O Si O O O Si O O O O Hf Hf Hf O O Hf O Hf O Hf O O Hf O O Hf Hf O O Hf Hf O O Hf Hf O O O O Hf O O Hf O Hf O O Hf O O O O O O O Hf O O O O Hf Hf O O O O O Hf Hf O O O O O O O O Hf Hf O Nd Nd O O O O O Nd Nd", "tags": "1011010101001010100110011001000000101001000111001101111100101101010111101222222221111221111221211111112211122121212122121112112122111222121222221111111111", "positions_angstrom": [[5.335, 10.312, 11.835], [0.029, 0.477, 6.267], [3.879, 2.243, 11.856], [1.91, 2.402, 9.834], [0.359, 4.674, 5.628], [9.609, 2.83, 11.008], [9.82, 3.483, 7.65], [9.045, 1.499, 11.775], [0.684, 6.24, 7.838], [6.646, 0.569, 11.268], [0.181, 1.954, 5.616], [3.672, 9.9, 7.92], [10.445, 7.602, 9.97], [10.15, 7.222, 5.639], [4.304, 3.95, 9.541], [7.643, 7.976, 5.717], [10.344, 6.158, 9.252], [6.54, 6.491, 7.515], [8.519, 3.264, 5.347], [4.424, 9.885, 10.585], [1.258, 8.847, 11.958], [5.299, 6.483, 8.527], [2.772, 0.63, 7.318], [4.575, 5.537, 12.798], [8.197, 0.182, 11.33], [7.267, 3.893, 7.57], [9.726, 9.904, 8.788], [3.382, 4.735, 13.489], [4.418, 3.445, 8.019], [9.18, 8.419, 6.144], [9.658, 9.838, 5.468], [4.358, 3.107, 6.448], [4.987, 6.878, 5.436], [2.139, 1.494, 8.546], [0.411, 5.195, 12.164], [1.559, 10.446, 6.476], [5.845, 9.235, 12.93], [0.732, 6.16, 6.208], [6.57, 6.749, 5.927], [5.168, 7.975, 9.129], [3.713, 6.039, 6.099], [9.44, 8.628, 7.763], [3.912, 6.239, 7.703], [4.832, 2.956, 10.746], [3.937, 9.018, 9.295], [10.089, 6.344, 12.852], [8.556, 4.02, 8.524], [9.779, 0.637, 7.712], [4.502, 0.957, 12.629], [7.628, 7.715, 14.209], [2.232, 6.563, 5.706], [0.34, 2.475, 10.063], [5.205, 5.305, 9.651], [8.403, 9.646, 12.578], [8.438, 3.293, 9.975], [1.159, 8.631, 10.402], [7.074, 5.351, 5.276], [8.817, 5.601, 8.847], [10.068, 3.727, 12.292], [9.993, 3.36, 6.039], [0.441, 5.238, 10.486], [2.538, 1.685, 11.148], [3.708, 4.437, 5.751], [0.636, 9.941, 9.564], [3.584, 1.677, 6.359], [1.895, 5.112, 12.879], [7.146, 3.866, 5.945], [2.674, 3.857, 9.752], [2.582, 8.24, 9.7], [8.565, 10.094, 9.888], [7.271, 9.192, 13.756], [5.812, 2.971, 5.715], [9.463, 0.448, 16.943], [0.656, 6.678, 22.671], [7.659, 6.677, 22.664], [4.159, 0.059, 21.193], [5.908, 2.723, 22.294], [7.658, 0.06, 21.195], [5.908, 4.194, 20.901], [9.41, 6.722, 20.708], [9.407, 2.723, 22.3], [8.992, 8.458, 17.62], [4.342, 9.708, 17.203], [7.723, 0.337, 18.978], [0.459, 9.517, 17.325], [5.91, 6.721, 20.708], [9.409, 4.194, 20.91], [4.067, 4.193, 17.114], [9.539, 5.504, 17.021], [4.169, 5.524, 18.996], [7.63, 9.905, 17.078], [7.659, 5.308, 21.19], [7.654, 3.871, 22.721], [0.716, 2.807, 18.49], [0.659, 5.31, 21.196], [7.652, 4.313, 17.127], [7.666, 2.951, 18.837], [6.19, 8.52, 17.474], [0.604, 4.086, 16.907], [2.432, 1.607, 18.567], [0.69, 3.268, 15.153], [5.914, 0.566, 17.106], [2.405, 1.474, 20.711], [2.407, 9.447, 20.91], [9.394, 1.741, 18.59], [0.57, 0.348, 19.1], [2.749, 2.665, 16.756], [0.656, 0.061, 21.196], [5.91, 1.471, 20.71], [5.718, 6.856, 18.497], [2.404, 6.725, 20.712], [7.582, 4.297, 15.138], [4.158, 5.309, 21.192], [3.456, 3.104, 13.149], [4.16, 6.676, 22.666], [2.253, 5.347, 17.125], [9.407, 9.445, 20.904], [4.159, 3.868, 22.719], [4.17, 0.317, 19.038], [5.909, 9.443, 20.904], [5.884, 1.886, 18.63], [0.859, 8.462, 15.786], [7.614, 5.891, 18.879], [0.658, 1.428, 22.671], [9.214, 2.979, 16.899], [9.547, 6.767, 18.568], [2.408, 2.722, 22.296], [0.465, 0.489, 14.341], [7.657, 9.119, 22.721], [0.655, 9.12, 22.722], [0.823, 7.993, 18.606], [0.617, 5.509, 19.132], [2.334, 6.657, 18.624], [2.407, 7.973, 22.298], [4.159, 9.118, 22.72], [0.658, 3.871, 22.724], [5.82, 5.746, 16.867], [7.658, 1.428, 22.67], [3.835, 7.926, 18.124], [4.157, 1.426, 22.665], [2.408, 4.195, 20.907], [9.408, 1.474, 20.714], [5.909, 7.971, 22.294], [9.407, 7.972, 22.294], [5.87, 3.226, 17.043], [9.402, 2.056, 14.613], [2.552, 1.106, 14.823], [4.019, 9.929, 15.341], [4.09, 2.877, 18.835], [3.825, 4.734, 15.076], [2.3, 0.052, 17.207], [7.56, 10.203, 14.997], [6.191, 5.875, 14.4], [10.431, 8.428, 13.753]]}, "structure_after_r2SCAN": {"cell_angstrom": [10.5, 10.5, 28.0], "elements": "Si Si Si Si O Si O O O O O O O O Si O Si O O O O Si Si O Si O Si Si O Si O Si O O Si O O Si Si O Si O O O Si O Si O O O O O O O O Si O O O Si O O O O O O Si O O O Si O O O O Hf Hf Hf O O Hf O Hf O Hf O O Hf O O Hf Hf O O Hf Hf O O Hf Hf O O O O Hf O O Hf O Hf O O Hf O O O O O O O Hf O O O O Hf Hf O O O O O Hf Hf O O O O O O O O Hf Hf O Nd Nd O O O O O Nd Nd", "tags": "1011010101001010100110011001000000101001000111001101111100101101010111101222222221111221111221211111112211122121212122121112112122111222121222221111111111", "positions_angstrom": [[5.176, 10.296, 11.745], [0.029, 0.477, 6.267], [3.833, 2.254, 11.847], [1.862, 2.389, 9.835], [0.359, 4.674, 5.628], [9.498, 2.751, 10.97], [9.82, 3.483, 7.65], [8.877, 1.439, 11.742], [0.684, 6.24, 7.838], [6.509, 0.473, 11.12], [0.181, 1.954, 5.616], [3.672, 9.9, 7.92], [10.42, 7.581, 9.976], [10.15, 7.222, 5.639], [4.266, 3.959, 9.537], [7.643, 7.976, 5.717], [10.328, 6.154, 9.233], [6.54, 6.491, 7.515], [8.519, 3.264, 5.347], [4.208, 9.908, 10.542], [1.262, 8.81, 11.946], [5.299, 6.483, 8.527], [2.772, 0.63, 7.318], [4.313, 5.512, 12.472], [8.057, 0.119, 11.24], [7.267, 3.893, 7.57], [9.726, 9.904, 8.788], [3.157, 4.77, 13.27], [4.418, 3.445, 8.019], [9.18, 8.419, 6.144], [9.658, 9.838, 5.468], [4.358, 3.107, 6.448], [4.987, 6.878, 5.436], [2.139, 1.494, 8.546], [0.177, 5.165, 12.084], [1.559, 10.446, 6.476], [5.648, 9.12, 12.75], [0.732, 6.16, 6.208], [6.57, 6.749, 5.927], [5.141, 7.974, 9.144], [3.713, 6.039, 6.099], [9.44, 8.628, 7.763], [3.912, 6.239, 7.703], [4.786, 2.964, 10.741], [3.868, 8.977, 9.263], [9.864, 6.338, 12.73], [8.556, 4.02, 8.524], [9.779, 0.637, 7.712], [4.499, 0.991, 12.592], [7.387, 7.762, 14.199], [2.232, 6.563, 5.706], [0.285, 2.4, 10.098], [5.202, 5.296, 9.638], [8.239, 9.523, 12.437], [8.363, 3.232, 9.921], [1.146, 8.595, 10.39], [7.074, 5.351, 5.276], [8.817, 5.601, 8.847], [9.828, 3.71, 12.227], [9.993, 3.36, 6.039], [0.352, 5.173, 10.43], [2.488, 1.677, 11.154], [3.708, 4.437, 5.751], [0.617, 9.927, 9.589], [3.584, 1.677, 6.359], [1.646, 5.045, 12.764], [7.146, 3.866, 5.945], [2.628, 3.845, 9.731], [2.523, 8.165, 9.627], [8.514, 10.076, 9.819], [7.057, 9.18, 13.596], [5.812, 2.971, 5.715], [8.931, 0.646, 16.593], [0.11, 6.879, 22.286], [7.114, 6.878, 22.278], [3.613, 0.26, 20.808], [5.362, 2.924, 21.908], [7.113, 0.261, 20.81], [5.363, 4.395, 20.516], [8.865, 6.923, 20.323], [8.862, 2.924, 21.915], [8.486, 8.655, 17.243], [3.813, 9.872, 16.818], [7.183, 0.518, 18.615], [-0.046, 9.684, 16.938], [5.364, 6.922, 20.323], [8.863, 4.395, 20.524], [3.566, 4.379, 16.824], [8.993, 5.681, 16.659], [3.628, 5.727, 18.611], [7.107, 10.076, 16.756], [7.113, 5.509, 20.805], [7.109, 4.072, 22.336], [0.215, 2.997, 18.105], [0.113, 5.511, 20.811], [7.131, 4.478, 16.797], [7.148, 3.121, 18.479], [5.67, 8.709, 17.14], [0.057, 4.281, 16.546], [1.925, 1.796, 18.196], [0.245, 3.279, 14.889], [5.39, 0.742, 16.712], [1.859, 1.675, 20.326], [1.862, 9.648, 20.524], [8.885, 1.926, 18.231], [0.037, 0.529, 18.712], [2.354, 2.8, 16.391], [0.111, 0.262, 20.811], [5.364, 1.672, 20.325], [5.194, 7.04, 18.13], [1.859, 6.926, 20.327], [7.081, 4.37, 14.812], [3.613, 5.51, 20.807], [3.312, 3.113, 13.11], [3.614, 6.876, 22.281], [1.725, 5.494, 16.755], [8.862, 9.646, 20.519], [3.614, 4.069, 22.334], [3.638, 0.498, 18.651], [5.364, 9.644, 20.519], [5.353, 2.05, 18.258], [0.491, 8.353, 15.651], [7.092, 6.071, 18.543], [0.112, 1.629, 22.286], [8.7, 3.149, 16.546], [9.011, 6.965, 18.194], [1.862, 2.923, 21.911], [-0.012, 0.385, 14.292], [7.111, 9.32, 22.336], [0.11, 9.321, 22.337], [0.273, 8.221, 18.325], [0.077, 5.702, 18.734], [1.771, 6.876, 18.21], [1.861, 8.174, 21.912], [3.613, 9.318, 22.335], [0.113, 4.072, 22.338], [5.4, 5.939, 16.518], [7.113, 1.629, 22.285], [3.31, 8.086, 17.703], [3.612, 1.627, 22.28], [1.863, 4.396, 20.522], [8.862, 1.675, 20.329], [5.363, 8.172, 21.908], [8.862, 8.173, 21.909], [5.344, 3.41, 16.731], [8.945, 2.038, 14.444], [2.029, 1.279, 14.57], [3.456, 10.049, 14.97], [3.564, 3.065, 18.537], [3.539, 4.991, 14.829], [1.773, 0.244, 16.827], [7.185, 10.377, 14.674], [5.805, 6.019, 14.128], [10.263, 8.413, 13.568]]}, "notes_on_the_results": {"known_limit": "Where our DFT code holds a lanthanide's 4f shell in the core, it uses pslibrary's PAW files with an added f projector. That projector was set by agreement with VASP, so a repeat in VASP isn't wholly independent. "}, "run_times": ["melt and quench of 2 cells with the learned potential PET-MAD, 64 runs (154 atoms): 2,499 to 5,071 s each on 4 vCPUs (AMD EPYC, Intel Xeon).", "r²SCAN relaxation in our DFT code, 127 runs (154 atoms): 107 to 627 s each on 16 vCPUs (AMD EPYC, Intel Xeon).", "HSE06 single point in our DFT code, 4 runs (154 atoms): 523 to 857 s each on 16 vCPUs (AMD EPYC, Intel Xeon)."]}